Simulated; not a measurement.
{"formula": "Y4IrAl", "space_group": "F-43m", "property": "electric field gradients and quadrupole couplings", "method": {"name": "r²SCAN", "program": "dft", "known_error": "These runs use's own PAW data, which differ from the ground state's."}, "notes": ["The gradients are for atoms at rest. Vzz is the tensor's principal value of largest size. A coupling is the size of eQVzz/h, for the isotope's tabulated quadrupole moment Q (Stone, IAEA, INDC(NDS)-0833, 2021). A site's number counts its element's sites in the structure's order.", "Spin–orbit coupling is left out, which can move the gradients at and beside Ir. In our tests it moved some heavy elements' by next to nothing, and Bi's in Bi₂Se₃ by over half."], "caution": "Some of these results are doubtful; see the notes after them.", "structure": {"cell": {"a": 13.536}, "sites": [["Y", "16e", 0.1008, 0.1008, 0.1008], ["Y", "24f", 0.3108, 0, 0], ["Y", "24g", 0.5558, 0.25, 0.25], ["Ir", "16e", 0.891, 0.891, 0.891], ["Al", "16e", 0.3275, 0.3275, 0.3275]], "relaxed_in": "r²SCAN", "starting_structure": "a calculated one from the Alexandria database"}, "values": {"sites": {"Y1": {"Vzz_1e21_V_per_m2": -1.46, "asymmetry": 0.0}, "Y2": {"Vzz_1e21_V_per_m2": 1.3, "asymmetry": 0.19}, "Y3": {"Vzz_1e21_V_per_m2": -6.76, "asymmetry": 0.14}, "Ir": {"Vzz_1e21_V_per_m2": 28.0, "asymmetry": 0.0, "Vzz_axis": "along ⟨111⟩", "isotope": "191Ir", "quadrupole_coupling_size_MHz": 552, "highest_NQR_line_MHz": 276}, "Al": {"Vzz_1e21_V_per_m2": 1.32, "asymmetry": 0.0, "isotope": "27Al", "quadrupole_coupling_size_MHz": 4.68, "highest_NQR_line_MHz": 1.4}}}, "ground_state": {"method": "r²SCAN", "program": "dft", "energy_above_hull_meV_per_atom": 0, "magnetic_order": "none"}, "notes_on_the_results": {"notes": ["Among the atoms of Ir, Vzz lies along 4 different directions.", "By Löwdin's projections in the DFT code, Ir's d orbitals hold 8.16 electrons, and dxy + dx²−y² − (dxz + dyz)/2 − dz² is −0.05, with z along the axis of Vzz. These counts move charge from anions to cations, so they compare only between sites with like neighbours, and to about 0.03 electron. A positive imbalance makes Vzz more positive, but uneven p orbitals, which aren't counted, often outweigh it.", "The gradient at Ir is less sure than the known error says.", "At Y1, Y2, Y3 and Al, a coarser mesh of k-points may change the gradient by up to a quarter, or by 0.04 × 10²¹ V/m² where it is small."]}, "run_times": {"this_property": ["r²SCAN single point with electric field gradients (24 atoms, 7×7×7 k-mesh): 2.9 min on 4 vCPUs (Intel Xeon).", "r²SCAN single point with electric field gradients on a coarser k-mesh as a check (24 atoms, 6×6×6 k-mesh): 85 s on 4 vCPUs (Intel Xeon).", "r²SCAN single point (24 atoms, 6×6×6 k-mesh): 18 s on 16 vCPUs (AMD EPYC).", "Together these used 22 vCPU-minutes."]}}